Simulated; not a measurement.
{"material": "amorphous SiO₂/largely crystalline HfO₂ with an oxide layer of 50% Nd and 50% Sc, at 3.6×10¹⁴ cations/cm²", "family": "thinner and thicker dipole layers between amorphous silica and largely crystalline hafnia", "design": {"dopant": "Sc", "codopant": "Nd", "share": 50, "cations": 4}, "added_cations_1e14_per_cm2": {"Nd": 1.81, "Sc": 1.81}, "method": "Learned potentials made this structure. NEP89 quenched the two films, and PET-MAD relaxed them, and then, with every mass set to 25 u, melted the middle of the stack at 5000 K, held it at 3200 K for 4.5 ps, cooled it to 1400 K in 9 ps and then to 100 K, and relaxed it. r²SCAN in our DFT code at 500 eV (PAW, Γ point, dipole correction) then relaxed it for up to 12 steps, towards 0.12 eV/Å. Atoms tagged 0 stayed where the potentials put them, and those tagged 2 moved as one body. The undoped stacks' and crystalline oxides' values were calculated beforehand in our DFT code, with the same PAW files. A threshold shift is the vacuum step of a blank, which is the same stack with a layer of HfO₂, less this stack's. The learned potential is poor for open 4f shells, so it melted La in place of Nd, and only the DFT relaxation tells the two apart. There Nd is trivalent, with its 4f electrons held in the core, so their levels are left out of the gap. The blank's layer has as many cations as this one. What HSE06 adds to the blank is taken from a blank with eight. No cell was tested for whether bonds still join the silica to the hafnia.", "check_against_measurements": "At this dose the method failed its check. With La, Al and Y, mean shifts from the blank were 0.165 V off, where predicting no shift gives 0.166, though the three came out in the measured order. From the stack with no layer, which wasn't the check's zero, they were 0.05 V off. The measured values were interpolated or scaled from other doses, and the other elements and quantities are unchecked at this one. No measured shift was compared for Nd. Measured with Sc alone, in other stacks: −0.05 V for a whole film of its oxide, with fixed charge taken out (Adachi et al., ECS Transactions 11(4), 157, 2007).", "limits": "There is no silicon channel, gate metal or fixed charge, and the layer was put at the interface by hand. The potentials have no explicit long-range electrostatics. PET-MAD's energies favour large dipoles more than r²SCAN's do, so it probably exaggerates differences between layers. The slab's free faces can set its gap. The melt's height is fixed by an assumed volume for each oxide, which the added thickness mostly repeats.", "note": "This is one small glass. Its step scatters from glass to glass by 0.6 to 1.2 V, depending on the layer, so only the mean of many is a prediction. A state's shares are as our DFT code divides it among the atoms, and another division would give other shares.", "caution": "Some of these results are doubtful; see the notes after them.", "zero_of_the_shifts": "The blank only adds HfO₂ to HfO₂, which should shift nothing, yet its vacuum step lies 0.21 ± 0.05 V from that of the stack with no layer, for an unknown cause. So the zero of these shifts is unsure by about that much, and those from the blank were mostly more negative than the measured ones.", "threshold_shift_of_all_cells_V": {"mean": -0.239, "standard_error": 0.07, "cells": 127, "mean_from_the_stack_with_no_layer": -0.028}, "r2SCAN": {"vacuum_step_hafnia_less_silica_eV": -1.613, "slab_gap_eV": 4.255, "highest_filled_state_shares": {"Si": 0.01, "O": 0.95, "Hf": 0.03, "Sc": 0.01, "Nd": 0.01}, "lowest_empty_state_shares": {"Si": 0.0, "O": 0.41, "Hf": 0.59, "Sc": 0.0, "Nd": 0.0}, "threshold_shift_V": 0.027, "largest_force_left_eV_per_angstrom": 0.234, "dopants": {"Nd": {"effective_coordination_number": 4.94, "oxygen_bond_angstrom": 2.372, "share_of_its_oxygens_on_Si": 0.33, "share_of_its_oxygens_on_Hf": 0.67}, "Sc": {"effective_coordination_number": 4.68, "oxygen_bond_angstrom": 2.031, "share_of_its_oxygens_on_Si": 0.38, "share_of_its_oxygens_on_Hf": 0.5}}, "Si_O_Si_bridges": 44, "oxygens_on_one_Si": 8, "O_O_bonds": 0}, "structure_from_the_learned_potentials": {"cell_angstrom": [10.5, 10.5, 28.0], "elements": "Si Si Si Si O Si O O O O O O O O Si O Si O O O O Si Si O Si O Si Si O Si O Si O O Si O O Si Si O Si O O O Si O Si O O O O O O O O Si O O O Si O O O O O O Si O O O Si O O O O Hf Hf Hf O O Hf O Hf O Hf O O Hf O O Hf Hf O O Hf Hf O O Hf Hf O O O O Hf O O Hf O Hf O O Hf O O O O O O O Hf O O O O Hf Hf O O O O O Hf Hf O O O O O O O O Hf Hf Sc Sc O O O O O Nd Nd O", "tags": "1011010101001010100110011001000000101001000111001101111100101101010111101222222221111221111221211111112211122121212122121112112122111222121222221111111111", "positions_angstrom": [[3.249, 6.112, 13.78], [0.029, 0.477, 6.447], [3.536, 8.758, 12.253], [1.262, 1.161, 10.045], [0.359, 4.674, 5.807], [6.276, 9.464, 11.578], [9.82, 3.483, 7.829], [8.745, 9.817, 10.224], [0.684, 6.24, 8.017], [9.647, 8.618, 12.64], [0.181, 1.954, 5.795], [3.672, 9.9, 8.099], [0.448, 5.087, 10.373], [10.15, 7.222, 5.818], [5.663, 3.725, 9.611], [7.643, 7.976, 5.896], [10.284, 6.179, 9.402], [6.54, 6.491, 7.694], [8.519, 3.264, 5.527], [5.534, 10.142, 10.244], [1.813, 5.898, 14.497], [5.299, 6.483, 8.706], [2.772, 0.63, 7.497], [4.571, 6.573, 14.715], [8.935, 8.479, 11.184], [7.267, 3.893, 7.749], [9.726, 9.904, 8.967], [3.716, 3.472, 12.088], [4.418, 3.445, 8.198], [9.18, 8.419, 6.323], [9.658, 9.838, 5.647], [4.358, 3.107, 6.628], [4.987, 6.878, 5.616], [2.139, 1.494, 8.725], [2.415, 0.965, 12.944], [1.559, 10.446, 6.655], [3.898, 4.777, 13.054], [0.732, 6.16, 6.387], [6.57, 6.749, 6.106], [5.112, 7.936, 9.303], [3.713, 6.039, 6.278], [9.44, 8.628, 7.942], [3.912, 6.239, 7.882], [7.369, 3.404, 9.895], [4.323, 9.318, 9.514], [7.447, 6.291, 15.087], [8.556, 4.02, 8.704], [9.779, 0.637, 7.891], [2.954, 7.332, 12.73], [1.068, 1.185, 13.812], [2.232, 6.563, 5.885], [0.268, 2.421, 10.419], [5.54, 5.337, 9.787], [0.073, 3.902, 12.733], [6.82, 0.176, 12.448], [0.732, 3.775, 11.273], [7.074, 5.351, 5.456], [8.817, 5.601, 9.027], [7.348, 8.206, 11.375], [9.993, 3.36, 6.218], [3.574, 2.157, 13.103], [2.16, 0.964, 11.35], [3.708, 4.437, 5.93], [0.635, 10.181, 9.741], [3.584, 1.677, 6.539], [10.352, 2.712, 16.431], [7.146, 3.866, 6.124], [4.911, 3.187, 10.99], [3.197, 9.026, 10.671], [9.923, 7.477, 10.326], [5.965, 6.705, 15.52], [5.812, 2.971, 5.894], [2.678, 0.181, 16.896], [0.85, 6.617, 22.491], [7.853, 6.616, 22.484], [4.353, 10.498, 21.014], [6.102, 2.662, 22.114], [7.852, 10.5, 21.015], [6.102, 4.133, 20.722], [9.604, 6.661, 20.529], [9.601, 2.662, 22.121], [9.705, 0.117, 16.945], [4.325, 9.459, 17.25], [9.705, 5.336, 16.786], [0.96, 9.384, 17.01], [6.103, 6.66, 20.529], [9.603, 4.133, 20.73], [4.283, 4.133, 17.372], [5.84, 5.581, 16.804], [4.403, 5.485, 18.923], [7.979, 9.499, 16.998], [7.853, 5.248, 21.011], [7.848, 3.81, 22.542], [0.791, 5.51, 18.882], [0.853, 5.25, 21.017], [7.738, 4.306, 16.608], [4.423, 2.719, 18.762], [0.819, 7.981, 18.503], [0.978, 4.153, 17.294], [2.616, 1.555, 18.422], [2.679, 2.964, 16.903], [5.92, 8.081, 16.472], [2.599, 1.413, 20.532], [2.601, 9.386, 20.73], [9.725, 1.615, 18.295], [0.922, 0.253, 18.82], [2.736, 8.209, 16.842], [0.85, 10.5, 21.017], [6.104, 1.41, 20.531], [6.132, 6.877, 18.501], [2.598, 6.664, 20.533], [0.882, 2.805, 18.778], [4.352, 5.248, 21.013], [8.024, 2.794, 18.046], [4.354, 6.615, 22.487], [4.431, 8.04, 18.687], [9.601, 9.384, 20.725], [4.353, 3.807, 22.54], [6.081, 0.2, 16.843], [6.103, 9.382, 20.725], [6.212, 1.652, 18.319], [7.871, 0.335, 18.784], [7.746, 8.066, 18.522], [0.852, 1.367, 22.492], [8.967, 1.365, 13.59], [9.544, 6.772, 18.358], [2.602, 2.662, 22.117], [9.494, 8.008, 16.74], [7.851, 9.058, 22.542], [0.849, 9.06, 22.542], [2.642, 5.432, 17.068], [5.925, 3.054, 16.698], [2.595, 6.901, 18.421], [2.601, 7.912, 22.118], [4.353, 9.057, 22.541], [0.852, 3.81, 22.544], [8.165, 3.443, 14.967], [7.852, 1.367, 22.491], [4.376, 0.227, 18.849], [4.351, 1.365, 22.486], [2.602, 4.134, 20.728], [9.602, 1.413, 20.535], [6.102, 7.91, 22.114], [9.601, 7.911, 22.115], [10.079, 2.746, 14.292], [9.847, 10.151, 13.953], [3.022, 9.975, 13.222], [2.348, 3.7, 11.29], [7.792, 5.516, 18.744], [8.061, 9.814, 15.028], [0.601, 8.982, 15.052], [6.853, 1.262, 14.31], [10.185, 6.914, 14.621], [5.131, 8.68, 12.438]]}, "structure_after_r2SCAN": {"cell_angstrom": [10.5, 10.5, 28.0], "elements": "Si Si Si Si O Si O O O O O O O O Si O Si O O O O Si Si O Si O Si Si O Si O Si O O Si O O Si Si O Si O O O Si O Si O O O O O O O O Si O O O Si O O O O O O Si O O O Si O O O O Hf Hf Hf O O Hf O Hf O Hf O O Hf O O Hf Hf O O Hf Hf O O Hf Hf O O O O Hf O O Hf O Hf O O Hf O O O O O O O Hf O O O O Hf Hf O O O O O Hf Hf O O O O O O O O Hf Hf Sc Sc O O O O O Nd Nd O", "tags": "1011010101001010100110011001000000101001000111001101111100101101010111101222222221111221111221211111112211122121212122121112112122111222121222221111111111", "positions_angstrom": [[3.58, 5.876, 13.75], [0.029, 0.477, 6.447], [3.578, 8.533, 12.224], [1.296, 1.14, 10.05], [0.359, 4.674, 5.807], [6.221, 9.353, 11.576], [9.82, 3.483, 7.829], [8.73, 9.859, 10.204], [0.684, 6.24, 8.017], [9.778, 8.573, 12.488], [0.181, 1.954, 5.795], [3.672, 9.9, 8.099], [0.567, 5.13, 10.284], [10.15, 7.222, 5.818], [5.757, 3.706, 9.496], [7.643, 7.976, 5.896], [10.287, 6.185, 9.367], [6.54, 6.491, 7.694], [8.519, 3.264, 5.527], [5.409, 10.101, 10.319], [2.237, 5.386, 14.577], [5.299, 6.483, 8.706], [2.772, 0.63, 7.497], [5.024, 6.315, 14.501], [8.937, 8.488, 11.112], [7.267, 3.893, 7.749], [9.726, 9.904, 8.967], [3.919, 3.362, 11.9], [4.418, 3.445, 8.198], [9.18, 8.419, 6.323], [9.658, 9.838, 5.647], [4.358, 3.107, 6.628], [4.987, 6.878, 5.616], [2.139, 1.494, 8.725], [2.698, 0.868, 12.851], [1.559, 10.446, 6.655], [4.182, 4.66, 12.834], [0.732, 6.16, 6.387], [6.57, 6.749, 6.106], [5.136, 7.942, 9.274], [3.713, 6.039, 6.278], [9.44, 8.628, 7.942], [3.912, 6.239, 7.882], [7.466, 3.388, 9.873], [4.26, 9.26, 9.523], [7.915, 6.582, 14.062], [8.556, 4.02, 8.704], [9.779, 0.637, 7.891], [2.989, 7.148, 12.864], [1.441, 1.116, 13.834], [2.232, 6.563, 5.885], [0.376, 2.445, 10.44], [5.581, 5.306, 9.752], [0.426, 4.09, 12.624], [6.637, 0.034, 12.53], [0.959, 3.832, 11.135], [7.074, 5.351, 5.456], [8.817, 5.601, 9.027], [7.37, 8.192, 11.293], [9.993, 3.36, 6.218], [3.803, 2.074, 12.92], [2.242, 0.858, 11.303], [3.708, 4.437, 5.93], [0.631, 10.178, 9.749], [3.584, 1.677, 6.539], [10.7, 2.856, 16.056], [7.146, 3.866, 6.124], [5.082, 3.03, 10.824], [3.146, 8.801, 10.656], [9.92, 7.493, 10.246], [6.596, 6.622, 14.926], [5.812, 2.971, 5.894], [3.454, 0.197, 16.303], [1.615, 6.548, 21.93], [8.619, 6.548, 21.922], [5.118, 10.429, 20.452], [6.868, 2.594, 21.552], [8.618, 10.431, 20.454], [6.868, 4.064, 20.16], [10.37, 6.593, 19.967], [10.367, 2.593, 21.559], [10.426, 0.05, 16.417], [5.056, 9.393, 16.729], [10.357, 5.361, 16.203], [1.76, 9.43, 16.343], [6.869, 6.592, 19.967], [10.369, 4.064, 20.168], [5.102, 4.077, 16.814], [6.831, 5.463, 16.172], [5.35, 5.36, 18.375], [8.632, 9.442, 16.573], [8.618, 5.179, 20.449], [8.614, 3.741, 21.98], [1.515, 5.5, 18.249], [1.618, 5.181, 20.455], [8.638, 4.047, 16.351], [5.114, 2.674, 18.22], [1.431, 7.984, 17.754], [1.762, 4.288, 16.558], [3.339, 1.582, 17.838], [3.446, 2.999, 16.272], [6.567, 7.952, 15.983], [3.365, 1.344, 19.97], [3.367, 9.317, 20.168], [10.508, 1.565, 17.792], [1.691, 0.225, 18.261], [3.461, 8.2, 16.272], [1.616, 10.431, 20.455], [6.87, 1.341, 19.969], [6.85, 6.788, 17.919], [3.364, 6.595, 19.971], [1.665, 2.787, 18.081], [5.118, 5.18, 20.451], [8.715, 2.644, 17.784], [5.12, 6.546, 21.925], [5.129, 7.969, 18.168], [10.367, 9.316, 20.163], [5.119, 3.739, 21.978], [6.745, 0.13, 16.349], [6.869, 9.313, 20.163], [6.885, 1.533, 17.857], [8.58, 0.213, 18.278], [8.437, 8.002, 18.15], [1.617, 1.299, 21.93], [9.415, 1.315, 13.097], [10.199, 6.756, 17.785], [3.368, 2.593, 21.555], [9.756, 7.817, 16.116], [8.616, 8.99, 21.98], [1.615, 8.991, 21.98], [3.525, 5.437, 16.718], [6.714, 2.883, 16.25], [3.254, 6.952, 17.893], [3.367, 7.844, 21.556], [5.118, 8.988, 21.979], [1.618, 3.741, 21.982], [8.64, 3.449, 14.512], [8.618, 1.298, 21.929], [5.107, 0.162, 18.323], [5.117, 1.297, 21.924], [3.368, 4.066, 20.166], [10.367, 1.344, 19.973], [6.868, 7.842, 21.552], [10.367, 7.842, 21.553], [10.453, 2.709, 13.939], [10.285, 10.129, 13.688], [3.258, 9.866, 13.116], [2.563, 3.655, 11.085], [8.555, 5.412, 18.208], [8.571, 9.924, 14.666], [1.076, 8.778, 14.61], [7.387, 1.331, 14.074], [10.346, 6.798, 14.12], [5.164, 8.348, 12.306]]}, "notes_on_the_results": {"known_limit": "Where our DFT code holds a lanthanide's 4f shell in the core, it uses pslibrary's PAW files with an added f projector. That projector was set by agreement with VASP, so a repeat in VASP isn't wholly independent. "}, "run_times": ["melt and quench of 2 cells with the learned potential PET-MAD, 64 runs (154 atoms): 2,997 to 4,966 s each on 4 vCPUs (AMD EPYC, Intel Xeon).", "r²SCAN relaxation in our DFT code, 128 runs (154 atoms): 98 to 805 s each on 16 vCPUs (AMD EPYC, Intel Xeon).", "HSE06 single point in our DFT code, 4 runs (154 atoms): 372 to 585 s each on 16 vCPUs (AMD EPYC)."]}